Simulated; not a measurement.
{"subject": "a clean grain boundary", "material": "Ir (fcc)", "boundary": "Σ3 (77-5)/(-1 -1 11)[1-10] asymmetric tilt boundary", "method": "Plane-wave PAW DFT in our DFT code, at 0 K, without vibrations or spin–orbit coupling. The cell is a periodic bicrystal of 71 atoms, with two equivalent boundaries about 13 Å apart. r²SCAN relaxed its atoms (to 0.01 eV/Å, from a shaken start in place of the program's test for saddles) and its third vector, with the other two held at r²SCAN's bulk lattice. The boundary's energy is the bicrystal's excess over the perfect crystal, on the same k-points in the plane. The work of separation is the energy to part one boundary into two faces in the same repeat, so it has no plastic work and no larger reconstruction. The faces are as the cut leaves them, and may keep part of the boundary. r²SCAN relaxed the faces on a coarser mesh, and their energy is on the bicrystal's. The values in PBEsol and RPBE are single points on r²SCAN's structures, scaled evenly to each method's own bulk volume. The bicrystal's mesh has 88 k-points, a Gaussian smearing of 0.15 eV is extrapolated to none, and the smooth cutoff's middle is 570 eV in r²SCAN, 450 eV in PBEsol and 450 eV in RPBE. The search for lower electronic states was on for these energies.", "search": "Potentials only proposed the structures. 6,222 trials, many with annealing, varied the grains' slide and the boundary's number of atoms, in repeats of up to 2 coincidence cells. Most ran on the learned potential NEP89, and the learned potential PET-MAD ranked the best. The first two searches, which were independent, did not end on the same energy. r²SCAN relaxed 4 candidates, and this is the lowest that ended soundly, or the simplest within 0.003 J/m² plus 0.7% of it. The cut is the weakest that the potential found among 63 flat and wavy ones, with the two weakest compared in r²SCAN.", "lab_check": "This sort missed its lab check, of clean boundaries in metals. The median of three of our higher-energy boundaries stood for a polycrystal. The energies were measured hot, and ours are at 0 K. Works of separation are unchecked.", "our_tests": "These are of samples from all our crystals. Of 62 boundaries searched again, about three times as long and from other seeds, 4 fell by 3 to 5% in energy and no other by over 1%. In 30, grains 1.7 times as thick changed the energy by 1.3% on average (at most 6.5%), and the excess volume by 0.03 Å (10% of its mean). Relaxing 13 again, with no symmetry and the program's own tolerances and test for saddles, left 12 within 0.5%, while one grain of the other transformed. On six, VASP's r²SCAN was within 3% of our DFT code's in the work of separation, and in the energy within 4%, or 0.003 J/m² for a twin of 0.02.", "geometry": {"disorientation_deg": 60.0, "lower_grain's_directions": {"x": "[1-10]", "y": "[-5 -5 -14]"}, "r²SCAN_lattice_constants_A": [3.845, 3.845, 3.845], "in_series": ["the misorientation of the (111) twin, on other planes through [1-10], at 62.1° (the plane's inclination to (111))"]}, "boundary_energy_J_m2": {"r²SCAN": 1.48, "PBEsol": 1.597, "RPBE": 1.348}, "work_of_separation_J_m2": {"r²SCAN": 4.54, "PBEsol": 4.81, "RPBE": 3.69}, "agreement": "The methods agree on the sign of the boundary's energy, and span 17% of r²SCAN's value. The methods agree on the sign of the work of separation, and span 25% of r²SCAN's value.", "r²SCAN_form": {"about": "A bond joins atoms within 3.28 Å. An atom is disturbed if its nearest shells, of twelve or more atoms, lie, as a root mean square, over a tenth of the shortest bond from their places in either grain. A hole's radius is the distance from its middle to the nearest nucleus. Counts are for one boundary.", "excess_volume_A3_per_A2": 0.25, "repeat_in_coincidence_cells": 1, "repeat's_area_A2": 41.0, "the_boundary's_plane_is": "no mirror or glide plane", "disturbed_atoms_per_nm2": 34.2, "net_bonds_missing_per_nm2": 19.5, "bonds_cut_in_separation_per_nm2": 41.5, "shortest_distances_A": {"bicrystal": {"Ir–Ir": 2.57}, "bulk": {"Ir–Ir": 2.72}}, "roomiest_hole's_radius_A": {"bicrystal": 2.1, "bulk": 1.92}}, "r²SCAN_sites": {"about": "The 12 most disturbed of the boundary's unlike sites, and then the bulk's.", "columns": ["element", "height_over_the_boundary_A", "in_each_repeat", "bonds", "shortest_bond_A", "mean_bond_A", "voronoi_volume_A3", "bader_charge_e"], "rows": [["Ir", -0.52, 1, 11, 2.63, 2.77, 15.9, -0.01], ["Ir", -0.35, 1, 10, 2.57, 2.69, 15.1, -0.02], ["Ir", 2.55, 1, 11, 2.69, 2.77, 15.8, 0.0], ["Ir", 0.54, 1, 12, 2.63, 2.69, 13.8, -0.06], ["Ir", -1.5, 1, 11, 2.61, 2.67, 14.2, -0.04], ["Ir", -2.88, 1, 11, 2.71, 2.76, 16.0, -0.01], ["Ir", 0.16, 1, 11, 2.64, 2.75, 15.7, 0.01], ["Ir", 2.56, 1, 11, 2.57, 2.68, 14.2, 0.0], ["Ir", -2.65, 1, 11, 2.66, 2.71, 14.8, 0.0], ["Ir", 0.31, 1, 11, 2.57, 2.68, 14.3, 0.0], ["Ir", 0.03, 1, 10, 2.61, 2.68, 15.5, 0.04], ["Ir", 2.99, 1, 10, 2.69, 2.71, 15.9, 0.02], ["Ir", "bulk", null, 12, 2.72, 2.72, 14.2, 0.0]]}, "r²SCAN_other_forms": [{"repeat_in_coincidence_cells": 1, "boundary_energy_J_m2": 1.49, "excess_volume_A3_per_A2": 0.24}, {"repeat_in_coincidence_cells": 1, "boundary_energy_J_m2": 1.522, "excess_volume_A3_per_A2": 0.29}], "r²SCAN_structure": {"about": "The relaxed bicrystal, in Cartesian Å. One boundary lies at z = 12.55, and the other at about 1.", "cell": [[2.719, 0.0, 0.0], [1.359, 15.077, 0.0], [-1.359, -3.775, 25.108]], "atoms": ["Ir 1.36 14.07 0.33", "Ir 2.72 11.73 0.56", "Ir 1.36 9.48 0.71", "Ir 2.72 1.72 0.84", "Ir 2.72 7.25 1.22", "Ir 2.72 4.29 1.39", "Ir 1.36 0.10 2.37", "Ir 1.36 12.82 2.65", "Ir 2.72 10.51 2.93", "Ir 1.36 8.24 3.30", "Ir 2.72 5.91 3.52", "Ir 1.36 3.57 3.76", "Ir 0.00 1.25 4.32", "Ir 2.72 13.94 4.69", "Ir 1.36 11.61 5.02", "Ir 2.72 9.34 5.42", "Ir 1.36 7.00 5.65", "Ir 2.72 4.66 5.90", "Ir 1.36 2.38 6.32", "Ir 0.00 0.00 6.71", "Ir 2.72 12.70 7.11", "Ir 1.36 10.42 7.53", "Ir 2.72 8.08 7.77", "Ir 1.36 5.74 8.00", "Ir 0.00 3.47 8.40", "Ir 1.36 1.13 8.73", "Ir 0.00 -1.25 9.11", "Ir 2.72 11.51 9.67", "Ir 1.36 9.17 9.91", "Ir 2.72 6.83 10.13", "Ir 1.36 4.56 10.49", "Ir 0.00 2.26 10.78", "Ir 1.36 -0.10 11.05", "Ir 1.36 10.78 12.04", "Ir 1.36 7.83 12.21", "Ir 0.00 -1.72 12.58", "Ir 0.00 5.60 12.71", "Ir 1.36 3.34 12.87", "Ir 0.00 1.00 13.09", "Ir 2.72 9.17 13.92", "Ir 2.72 11.75 14.22", "Ir 1.36 -0.65 14.67", "Ir 1.36 4.86 15.10", "Ir 1.36 2.09 15.11", "Ir 1.36 7.51 15.55", "Ir 1.36 10.20 16.03", "Ir 0.00 -2.22 16.36", "Ir 0.00 0.48 16.72", "Ir 0.00 3.28 17.02", "Ir 0.00 5.90 17.25", "Ir 2.72 8.56 17.67", "Ir 2.72 11.28 18.09", "Ir 1.36 -1.10 18.41", "Ir 1.36 1.66 18.77", "Ir 1.36 4.34 19.13", "Ir 1.36 6.96 19.40", "Ir 1.36 9.64 19.76", "Ir 0.00 -2.68 20.13", "Ir 0.00 0.02 20.44", "Ir 0.00 2.74 20.86", "Ir 0.00 5.40 21.28", "Ir 0.00 8.02 21.51", "Ir 2.72 10.82 21.82", "Ir 1.36 -1.55 22.17", "Ir 1.36 1.11 22.51", "Ir 1.36 3.79 22.99", "Ir 1.36 9.21 23.42", "Ir 1.36 6.44 23.43", "Ir 0.00 -3.12 23.86", "Ir 0.00 -0.45 24.31", "Ir 0.00 2.13 24.61"]}, "run_times": ["search for the boundary's low forms, on the learned potential NEP89 (in LAMMPS) and the learned potential PET-MAD, 4 runs: 749 to 1,106 s each on 16 vCPUs (AMD EPYC).", "r²SCAN relaxation of the bulk, in our DFT code (1 atoms): 14 s on 16 vCPUs (AMD EPYC).", "r²SCAN relaxation of one form of the boundary, with single points of it and of the perfect crystal, in our DFT code, 3 runs (70 to 71 atoms): 471 to 550 s each on 16 vCPUs (AMD EPYC).", "r²SCAN relaxation of one form of the boundary, with single points of it and of the perfect crystal, in our DFT code (70 atoms): 346 s on 32 vCPUs (AMD EPYC).", "r²SCAN single points of the bicrystal and the perfect crystal, in our DFT code, 3 runs (70 to 71 atoms): 2,364 to 4,081 s each on 16 vCPUs (AMD EPYC).", "search for the weakest cut, on the learned potential PET-MAD (71 atoms): 111 s on 16 vCPUs (AMD EPYC).", "r²SCAN relaxation and single point of the cleaved cell, in our DFT code, 2 runs (71 atoms): 3,124 to 3,273 s each on 16 vCPUs (AMD EPYC).", "PBEsol relaxation of the bulk, in our DFT code (1 atoms): 16 s on 16 vCPUs (AMD EPYC).", "PBEsol single points of the bicrystal and the perfect crystal, in our DFT code (71 atoms): 1,169 s on 16 vCPUs (AMD EPYC).", "PBEsol single point of the cleaved cell, in our DFT code (71 atoms): 1,269 s on 16 vCPUs (AMD EPYC).", "RPBE relaxation of the bulk, in our DFT code (1 atoms): 12 s on 16 vCPUs (AMD EPYC).", "RPBE single points of the bicrystal and the perfect crystal, in our DFT code (71 atoms): 1,415 s on 16 vCPUs (AMD EPYC).", "RPBE single point of the cleaved cell, in our DFT code (71 atoms): 1,058 s on 16 vCPUs (AMD EPYC)."]}